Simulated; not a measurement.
{"material": "β-Al₀.₅In₀.₂₅Ga₁.₂₅O₃/β-Al₀.₂₅Ga₁.₇₅O₃ on β-Ga₂O₃(010)", "family": "junctions of β-Ga₂O₃'s alloys", "design": {"substrate": "beta-Ga2O3", "face": "010", "first": "beta-Al0.5In0.25Ga1.25O3", "second": "beta-Al0.25Ga1.75O3"}, "junction": "β-Al₀.₅In₀.₂₅Ga₁.₂₅O₃/β-Al₀.₂₅Ga₁.₇₅O₃ on β-Ga₂O₃(010)", "structure": "β-gallia", "substrate": "β-Ga₂O₃", "face": "(010)", "method": {"program": "dft", "version": "0.2.0 for most permittivities and relaxations of superlattices", "settings": "PAW at 520 eV. Each layer is relaxed in r²SCAN as a strained bulk crystal. Its band edges are those of a dielectric-dependent hybrid, which is PBE0 with its share of exact exchange set once to the inverse of the layer's electronic permittivity in r²SCAN. r²SCAN adds the shifts from a finer k-mesh and from spin–orbit coupling. The potentials at the atoms of an r²SCAN superlattice line up the two layers, whose middles are held while the interfaces relax, and the barriers are the mean of its two interfaces'."}, "check_against_measurements": {"summary": "The barrier for electrons was compared with 10 measured junctions of β-(Al,Ga)₂O₃ on β-Ga₂O₃ (Bhuiyan et al., 2020, 2021 and 2023; Wakabayashi et al., 2018), each a valence offset from photoemission plus measured gaps, with up to 52% Al, which was rounded to eighths. Its mean error was 0.07 eV in a value and 0.12 eV in a change between two junctions, but nine of the ten come from one laboratory and are uncertain by 0.15 to 0.2 eV, and four are on (100), which isn't offered here since its calculated value depends by up to 0.2 eV on where the alloy's cell is cut. The barrier for holes, on which the type of alignment rests, failed its check, and the face's effect, alloys with In or more Al, other substrates and the gaps are unchecked.", "properties": {"barrier for electrons": {"bar": "met", "least_change_taken_as_resolved": "0.2 eV"}}, "failed": {"barrier for holes": "an error in a change of 0.133 eV, against a bar of 0.06 and 0.125 for predicting no change"}}, "warnings": "An alloy is one small ordered cell, the interfaces are undoped, and the atoms don't vibrate. Whether a layer could be grown, or would relax its strain, separate or take another structure, is untested.", "definitions": "The barrier for electrons is the second layer's conduction edge less the first's, and that for holes is the first's valence edge less the second's. Of the four methods, the last is the result, and the only one that the check against measurements speaks of. The substrate only sets the lattice in the plane. Strain is positive under tension, against a lattice that in an alloy is interpolated linearly between calculated ones.", "barriers_from_the_first_layer_into_the_second_eV": {"r²SCAN": {"electrons": -0.008, "holes": 0.11}, "HSE06": {"electrons": 0.023, "holes": 0.115}, "dielectric-dependent hybrid": {"electrons": -0.001, "holes": 0.069}, "that hybrid with spin–orbit coupling": {"electrons": -0.001, "holes": 0.069}}, "calculated_alignment": "between straddling and staggered, as one barrier is under 0.1 eV", "layers": [{"material": "β-Al₀.₅In₀.₂₅Ga₁.₂₅O₃", "is_an_ordered_model_of_an_alloy": true, "strains_along_the_cell_vectors_in_the_plane_percent": [-0.09, -0.57], "principal_strains_in_the_plane_percent": [-0.87, 0.04], "strain_along_the_growth_percent": 0.02, "mean_bonds_A": {"In–O": 2.13, "Ga–O": 1.994, "Al–O": 1.953, "Ga–O in tetrahedra": 1.843}, "electronic_permittivity_r2scan": 3.59, "share_of_exact_exchange": 0.279, "orbitals_of_the_edges_r2scan": {"valence": {"O 2p": 0.983, "Ga 3d": 0.01}, "conduction": {"O 2s": 0.295, "O 2p": 0.065, "In 5s": 0.134, "Ga 4s": 0.417, "Ga 4p": 0.007, "Al 3s": 0.076}}, "gap_eV": {"r²SCAN": 3.052, "HSE06": 4.154, "dielectric-dependent hybrid": 5.17, "that hybrid with spin–orbit coupling": 5.172}, "structure_before_relaxing_A": {"symbols": ["O", "O", "O", "O", "O", "O", "O", "O", "O", "O", "O", "O", "In", "Ga", "Al", "Al", "Ga", "Ga", "Ga", "Ga"], "cell": [[5.809, 0.0, 0.0], [-2.925066, 11.899769, 0.0], [0.0, 0.0, 3.061664]], "positions": [[0.156354, 1.963462, 0.0], [2.764431, 2.05866, 0.0], [0.04208, 5.902285, 0.0], [2.841854, 5.997484, 0.0], [0.119503, 9.841109, 0.0], [2.72758, 9.936307, 0.0], [4.304387, 0.047599, 1.530832], [1.582036, 3.891225, 1.530832], [4.190113, 3.986423, 1.530832], [-1.306179, 7.913346, 1.530832], [1.301898, 8.008545, 1.530832], [-1.420453, 11.85217, 1.530832], [2.990452, 4.045922, 0.0], [-0.106518, 7.853848, 0.0], [1.356015, 1.903963, 1.530832], [1.527919, 9.995806, 1.530832], [4.354899, 1.070979, 0.0], [-1.470965, 10.82879, 0.0], [-0.008432, 4.878905, 1.530832], [2.892366, 7.020864, 1.530832]]}, "structure_after_relaxing_A": {"symbols": ["O", "O", "O", "O", "O", "O", "O", "O", "O", "O", "O", "O", "In", "Ga", "Al", "Al", "Ga", "Ga", "Ga", "Ga"], "cell": [[5.809, 0.0, 0.0], [-2.925066, 11.899769, 0.0], [0.0, 0.0, 3.05456]], "positions": [[0.168385, 1.797324, 0.0], [2.676492, 1.885852, -0.0], [0.101921, 5.971237, 0.0], [2.877726, 6.171885, 0.0], [0.150433, 9.895926, 0.0], [2.669396, 9.965384, -0.0], [4.296772, -0.034279, 1.52728], [1.455451, 3.747541, 1.52728], [4.353559, 3.930125, 1.52728], [-1.253435, 7.993791, 1.52728], [1.32142, 8.135084, 1.52728], [-1.465268, 11.826203, 1.52728], [2.962208, 4.046652, -0.0], [-0.058073, 7.921743, 0.0], [1.294874, 1.770727, 1.52728], [1.508386, 10.041201, 1.52728], [4.322955, 0.992035, -0.0], [-1.496774, 10.805532, -0.0], [0.034747, 4.939457, 1.52728], [2.918167, 7.19427, 1.52728]]}}, {"material": "β-Al₀.₂₅Ga₁.₇₅O₃", "is_an_ordered_model_of_an_alloy": true, "strains_along_the_cell_vectors_in_the_plane_percent": [0.41, 0.46], "principal_strains_in_the_plane_percent": [0.41, 0.48], "strain_along_the_growth_percent": -0.43, "mean_bonds_A": {"Al–O": 1.945, "Ga–O": 1.997, "Ga–O in tetrahedra": 1.846}, "electronic_permittivity_r2scan": 3.67, "share_of_exact_exchange": 0.272, "orbitals_of_the_edges_r2scan": {"valence": {"O 2p": 0.985, "Ga 4p": 0.006, "Ga 3d": 0.006}, "conduction": {"O 2s": 0.312, "O 2p": 0.026, "Al 3s": 0.039, "Ga 4s": 0.607, "Ga 4p": 0.015}}, "gap_eV": {"r²SCAN": 3.154, "HSE06": 4.292, "dielectric-dependent hybrid": 5.239, "that hybrid with spin–orbit coupling": 5.24}, "structure_before_relaxing_A": {"symbols": ["O", "O", "O", "O", "O", "O", "O", "O", "O", "O", "O", "O", "Al", "Ga", "Ga", "Ga", "Ga", "Ga", "Ga", "Ga"], "cell": [[5.809, 0.0, 0.0], [-2.925066, 11.899769, 0.0], [0.0, 0.0, 3.014985]], "positions": [[0.156354, 1.963462, 0.0], [2.764431, 2.05866, 0.0], [0.04208, 5.902285, 0.0], [2.841854, 5.997484, 0.0], [0.119503, 9.841109, 0.0], [2.72758, 9.936307, 0.0], [4.304387, 0.047599, 1.507493], [1.582036, 3.891225, 1.507493], [4.190113, 3.986423, 1.507493], [-1.306179, 7.913346, 1.507493], [1.301898, 8.008545, 1.507493], [-1.420453, 11.85217, 1.507493], [2.990452, 4.045922, 0.0], [-0.106518, 7.853848, 0.0], [1.356015, 1.903963, 1.507493], [1.527919, 9.995806, 1.507493], [4.354899, 1.070979, 0.0], [-1.470965, 10.82879, 0.0], [-0.008432, 4.878905, 1.507493], [2.892366, 7.020864, 1.507493]]}, "structure_after_relaxing_A": {"symbols": ["O", "O", "O", "O", "O", "O", "O", "O", "O", "O", "O", "O", "Al", "Ga", "Ga", "Ga", "Ga", "Ga", "Ga", "Ga"], "cell": [[5.809, 0.0, 0.0], [-2.925066, 11.899769, 0.0], [0.0, 0.0, 3.009877]], "positions": [[0.160487, 1.993425, 0.0], [2.79136, 2.129432, 0.0], [0.03143, 5.880489, 0.0], [2.842587, 5.92308, 0.0], [0.115785, 9.829417, 0.0], [2.735962, 9.956781, 0.0], [4.311138, 0.058715, 1.504938], [1.615019, 3.909708, 1.504938], [4.132336, 4.01775, 1.504938], [-1.324289, 7.877501, 1.504938], [1.308981, 7.993755, 1.504938], [-1.411767, 11.883042, 1.504938], [2.973799, 4.062206, 0.0], [-0.103024, 7.811971, 0.0], [1.385064, 1.917858, 1.504938], [1.520453, 10.008525, 1.504938], [4.359147, 1.108296, 0.0], [-1.46156, 10.830242, 0.0], [-0.025392, 4.829126, 1.504938], [2.881826, 6.976373, 1.504938]]}}], "superlattice": {"thicknesses_A": {"β-Al₀.₂₅Ga₁.₇₅O₃": 10.5, "β-Al₀.₅In₀.₂₅Ga₁.₂₅O₃": 10.7}, "atoms_held": [2, 5, 9, 12, 16, 19, 22, 25, 29, 32, 36, 39, 44, 47, 50, 53, 58, 61, 64, 67, 71, 74, 78, 81, 85, 88, 93, 96, 100, 103, 107, 110, 113, 116, 121, 124, 127, 130, 135, 138], "structure_before_relaxing_A": {"symbols": ["O", "O", "O", "O", "O", "O", "O", "O", "O", "O", "O", "O", "O", "O", "O", "O", "O", "O", "O", "O", "O", "O", "O", "O", "O", "O", "O", "O", "O", "O", "O", "O", "O", "O", "O", "O", "O", "O", "O", "O", "O", "O", "Al", "Al", "Al", "Al", "Ga", "Ga", "Ga", "Ga", "Ga", "Ga", "Ga", "Ga", "Ga", "Ga", "Ga", "Ga", "Ga", "Ga", "Ga", "Ga", "Ga", "Ga", "Ga", "Ga", "Ga", "Ga", "Ga", "Ga", "O", "O", "O", "O", "O", "O", "O", "O", "O", "O", "O", "O", "O", "O", "O", "O", "O", "O", "O", "O", "O", "O", "O", "O", "O", "O", "O", "O", "O", "O", "O", "O", "O", "O", "O", "O", "O", "O", "O", "O", "O", "O", "In", "In", "In", "Ga", "Ga", "Ga", "Ga", "Al", "Al", "Al", "Al", "Al", "Al", "Al", "Ga", "Ga", "Ga", "Ga", "Ga", "Ga", "Ga", "Ga", "Ga", "Ga", "Ga", "Ga", "Ga", "Ga"], "cell": [[5.809, 0.0, 0.0], [-2.925066, 11.899769, 0.0], [0.0, 0.0, 21.22553]], "positions": [[0.160487, 1.993425, 0.0], [0.160487, 1.993425, 3.009877], [0.160487, 1.993425, 6.019754], [0.160487, 1.993425, 9.029631], [2.79136, 2.129432, 3.009877], [2.79136, 2.129432, 6.019754], [2.79136, 2.129432, 9.029631], [0.03143, 5.880489, 0.0], [0.03143, 5.880489, 3.009877], [0.03143, 5.880489, 6.019754], [0.03143, 5.880489, 9.029631], [2.842587, 5.92308, 3.009877], [2.842587, 5.92308, 6.019754], [2.842587, 5.92308, 9.029631], [0.115785, 9.829417, 0.0], [0.115785, 9.829417, 3.009877], [0.115785, 9.829417, 6.019754], [0.115785, 9.829417, 9.029631], [2.735962, 9.956781, 3.009877], [2.735962, 9.956781, 6.019754], [2.735962, 9.956781, 9.029631], [4.311138, 0.058715, 1.504938], [4.311138, 0.058715, 4.514815], [4.311138, 0.058715, 7.524692], [1.615019, 3.909708, 1.504938], [1.615019, 3.909708, 4.514815], [1.615019, 3.909708, 7.524692], [1.615019, 3.909708, 10.534569], [4.132336, 4.01775, 1.504938], [4.132336, 4.01775, 4.514815], [4.132336, 4.01775, 7.524692], [-1.324289, 7.877501, 1.504938], [-1.324289, 7.877501, 4.514815], [-1.324289, 7.877501, 7.524692], [-1.324289, 7.877501, 10.534569], [1.308981, 7.993755, 1.504938], [1.308981, 7.993755, 4.514815], [1.308981, 7.993755, 7.524692], [-1.411767, 11.883042, 1.504938], [-1.411767, 11.883042, 4.514815], [-1.411767, 11.883042, 7.524692], [-1.411767, 11.883042, 10.534569], [2.973799, 4.062206, 0.0], [2.973799, 4.062206, 3.009877], [2.973799, 4.062206, 6.019754], [2.973799, 4.062206, 9.029631], [-0.103024, 7.811971, 3.009877], [-0.103024, 7.811971, 6.019754], [-0.103024, 7.811971, 9.029631], [1.385064, 1.917858, 1.504938], [1.385064, 1.917858, 4.514815], [1.385064, 1.917858, 7.524692], [1.520453, 10.008525, 1.504938], [1.520453, 10.008525, 4.514815], [1.520453, 10.008525, 7.524692], [1.520453, 10.008525, 10.534569], [4.359147, 1.108296, 0.0], [4.359147, 1.108296, 3.009877], [4.359147, 1.108296, 6.019754], [4.359147, 1.108296, 9.029631], [-1.46156, 10.830242, 3.009877], [-1.46156, 10.830242, 6.019754], [-1.46156, 10.830242, 9.029631], [-0.025392, 4.829126, 1.504938], [-0.025392, 4.829126, 4.514815], [-0.025392, 4.829126, 7.524692], [2.881826, 6.976373, 1.504938], [2.881826, 6.976373, 4.514815], [2.881826, 6.976373, 7.524692], [2.881826, 6.976373, 10.534569], [0.168385, 1.797324, 12.06185], [0.168385, 1.797324, 15.11641], [0.168385, 1.797324, 18.17097], [2.676492, 1.885852, 12.06185], [2.676492, 1.885852, 15.11641], [2.676492, 1.885852, 18.17097], [2.676492, 1.885852, 0.0], [0.101921, 5.971237, 12.06185], [0.101921, 5.971237, 15.11641], [0.101921, 5.971237, 18.17097], [2.877726, 6.171885, 12.06185], [2.877726, 6.171885, 15.11641], [2.877726, 6.171885, 18.17097], [2.877726, 6.171885, 0.0], [0.150433, 9.895926, 12.06185], [0.150433, 9.895926, 15.11641], [0.150433, 9.895926, 18.17097], [2.669396, 9.965384, 12.06185], [2.669396, 9.965384, 15.11641], [2.669396, 9.965384, 18.17097], [2.669396, 9.965384, 0.0], [1.371706, 11.86549, 10.53457], [1.371706, 11.86549, 13.58913], [1.371706, 11.86549, 16.64369], [1.371706, 11.86549, 19.69825], [1.455451, 3.747541, 13.58913], [1.455451, 3.747541, 16.64369], [1.455451, 3.747541, 19.69825], [4.353559, 3.930125, 10.53457], [4.353559, 3.930125, 13.58913], [4.353559, 3.930125, 16.64369], [4.353559, 3.930125, 19.69825], [-1.253435, 7.993791, 13.58913], [-1.253435, 7.993791, 16.64369], [-1.253435, 7.993791, 19.69825], [1.32142, 8.135084, 10.53457], [1.32142, 8.135084, 13.58913], [1.32142, 8.135084, 16.64369], [1.32142, 8.135084, 19.69825], [-1.465268, 11.826203, 13.58913], [-1.465268, 11.826203, 16.64369], [-1.465268, 11.826203, 19.69825], [2.962208, 4.046652, 12.06185], [2.962208, 4.046652, 15.11641], [2.962208, 4.046652, 18.17097], [-0.058073, 7.921743, 12.06185], [-0.058073, 7.921743, 15.11641], [-0.058073, 7.921743, 18.17097], [-0.058073, 7.921743, 0.0], [1.294874, 1.770727, 10.53457], [1.294874, 1.770727, 13.58913], [1.294874, 1.770727, 16.64369], [1.294874, 1.770727, 19.69825], [1.508386, 10.041201, 13.58913], [1.508386, 10.041201, 16.64369], [1.508386, 10.041201, 19.69825], [4.322955, 0.992035, 12.06185], [4.322955, 0.992035, 15.11641], [4.322955, 0.992035, 18.17097], [-1.496774, 10.805532, 12.06185], [-1.496774, 10.805532, 15.11641], [-1.496774, 10.805532, 18.17097], [-1.496774, 10.805532, 0.0], [0.034747, 4.939457, 10.53457], [0.034747, 4.939457, 13.58913], [0.034747, 4.939457, 16.64369], [0.034747, 4.939457, 19.69825], [2.918167, 7.19427, 13.58913], [2.918167, 7.19427, 16.64369], [2.918167, 7.19427, 19.69825]]}, "structure_after_relaxing_A": {"symbols": ["O", "O", "O", "O", "O", "O", "O", "O", "O", "O", "O", "O", "O", "O", "O", "O", "O", "O", "O", "O", "O", "O", "O", "O", "O", "O", "O", "O", "O", "O", "O", "O", "O", "O", "O", "O", "O", "O", "O", "O", "O", "O", "Al", "Al", "Al", "Al", "Ga", "Ga", "Ga", "Ga", "Ga", "Ga", "Ga", "Ga", "Ga", "Ga", "Ga", "Ga", "Ga", "Ga", "Ga", "Ga", "Ga", "Ga", "Ga", "Ga", "Ga", "Ga", "Ga", "Ga", "O", "O", "O", "O", "O", "O", "O", "O", "O", "O", "O", "O", "O", "O", "O", "O", "O", "O", "O", "O", "O", "O", "O", "O", "O", "O", "O", "O", "O", "O", "O", "O", "O", "O", "O", "O", "O", "O", "O", "O", "O", "O", "In", "In", "In", "Ga", "Ga", "Ga", "Ga", "Al", "Al", "Al", "Al", "Al", "Al", "Al", "Ga", "Ga", "Ga", "Ga", "Ga", "Ga", "Ga", "Ga", "Ga", "Ga", "Ga", "Ga", "Ga", "Ga"], "cell": [[5.809, 0.0, 0.0], [-2.925066, 11.899769, 0.0], [0.0, 0.0, 21.22553]], "positions": [[0.182155, 1.882457, -0.082025], [0.163822, 1.977493, 2.989513], [0.160487, 1.993425, 6.019754], [0.196481, 1.897054, 9.091605], [2.786543, 2.123762, 2.997617], [2.79136, 2.129432, 6.019754], [2.76774, 2.086674, 9.065671], [0.057205, 5.933751, 0.01309], [0.030514, 5.886912, 3.00896], [0.03143, 5.880489, 6.019754], [0.057762, 5.93133, 9.004202], [2.834373, 5.924239, 3.00162], [2.842587, 5.92308, 6.019754], [2.839734, 5.933644, 9.05413], [0.12749, 9.852968, -0.06298], [0.115751, 9.827378, 3.00127], [0.115785, 9.829417, 6.019754], [0.11855, 9.846206, 9.026524], [2.729903, 9.961237, 2.994512], [2.735962, 9.956781, 6.019754], [2.738676, 9.946669, 9.050911], [4.306814, 0.055336, 1.487134], [4.311138, 0.058715, 4.514815], [4.318434, 0.064272, 7.529098], [1.599561, 3.89448, 1.490607], [1.615019, 3.909708, 4.514815], [1.608268, 3.900907, 7.52398], [1.537303, 3.805657, 10.41322], [4.124978, 4.023649, 1.52822], [4.132336, 4.01775, 4.514815], [4.132936, 4.015413, 7.495988], [-1.331912, 7.891862, 1.493411], [-1.324289, 7.877501, 4.514815], [-1.330724, 7.882064, 7.520871], [-1.296422, 7.932616, 10.538238], [1.313973, 8.012493, 1.48792], [1.308981, 7.993755, 4.514815], [1.312774, 8.004311, 7.522275], [-1.418163, 11.850492, 1.483077], [-1.411767, 11.883042, 4.514815], [-1.409531, 11.869663, 7.52668], [-1.436144, 11.875457, 10.556074], [2.953852, 4.033944, 0.053665], [2.969042, 4.053771, 3.022255], [2.973799, 4.062206, 6.019754], [2.956891, 4.034552, 8.964064], [-0.105601, 7.824862, 3.004856], [-0.103024, 7.811971, 6.019754], [-0.097479, 7.856681, 9.016883], [1.365818, 1.880834, 1.461973], [1.385064, 1.917858, 4.514815], [1.372811, 1.891219, 7.547916], [1.53356, 10.019141, 1.466488], [1.520453, 10.008525, 4.514815], [1.525888, 10.020682, 7.533227], [1.532847, 10.024441, 10.576352], [4.344038, 1.070013, -0.048712], [4.35477, 1.099512, 2.997848], [4.359147, 1.108296, 6.019754], [4.355026, 1.099602, 9.050476], [-1.461855, 10.826968, 3.005299], [-1.46156, 10.830242, 6.019754], [-1.464985, 10.835722, 9.046193], [-0.033606, 4.844808, 1.499014], [-0.025392, 4.829126, 4.514815], [-0.029877, 4.840341, 7.525808], [2.878845, 6.973006, 1.489917], [2.881826, 6.976373, 4.514815], [2.877846, 6.976257, 7.528847], [2.898509, 7.068527, 10.514897], [0.184659, 1.863939, 12.067744], [0.168385, 1.797324, 15.11641], [0.169311, 1.844472, 18.172914], [2.692931, 1.913515, 12.063719], [2.676492, 1.885852, 15.11641], [2.687914, 1.904486, 18.168655], [2.76526, 2.080271, -0.055377], [0.054131, 5.903593, 12.033255], [0.101921, 5.971237, 15.11641], [0.057103, 5.913538, 18.206389], [2.85277, 6.148572, 12.095361], [2.877726, 6.171885, 15.11641], [2.85051, 6.148761, 18.143384], [2.832515, 5.938844, -0.041587], [0.133573, 9.870379, 12.104725], [0.150433, 9.895926, 15.11641], [0.14288, 9.879114, 18.183896], [2.708303, 9.963923, 12.138706], [2.669396, 9.965384, 15.11641], [2.668026, 9.984366, 18.159525], [2.700599, 9.966557, -0.095704], [1.376829, 11.931473, 10.544201], [1.374237, 11.871168, 13.586405], [1.371706, 11.86549, 16.64369], [1.36783, 11.874464, 19.694933], [1.475594, 3.753918, 13.573853], [1.455451, 3.747541, 16.64369], [1.529098, 3.800694, 19.817594], [4.234145, 3.979463, 10.319984], [4.349754, 3.912667, 13.567452], [4.353559, 3.930125, 16.64369], [4.224084, 3.98636, 19.911742], [-1.249318, 7.970078, 13.590344], [-1.253435, 7.993791, 16.64369], [-1.292905, 7.924076, 19.699579], [1.305857, 8.038097, 10.544035], [1.313317, 8.123112, 13.592418], [1.32142, 8.135084, 16.64369], [1.320936, 8.086847, 19.690116], [-1.456905, 11.85357, 13.601161], [-1.465268, 11.826203, 16.64369], [-1.434866, 11.879377, 19.684441], [2.99272, 4.059946, 12.000098], [2.962208, 4.046652, 15.11641], [2.987586, 4.052393, 18.22301], [-0.078173, 7.870407, 12.052781], [-0.058073, 7.921743, 15.11641], [-0.07249, 7.880125, 18.187861], [-0.094324, 7.86051, -0.005257], [1.356937, 1.84186, 10.568489], [1.309329, 1.800992, 13.605025], [1.294874, 1.770727, 16.64369], [1.346636, 1.838011, 19.672684], [1.501046, 10.033152, 13.607939], [1.508386, 10.041201, 16.64369], [1.499645, 10.019695, 19.665175], [4.350245, 1.028269, 12.0837], [4.322955, 0.992035, 15.11641], [4.337614, 0.995294, 18.167606], [-1.475801, 10.832863, 12.079772], [-1.496774, 10.805532, 15.11641], [-1.492446, 10.81345, 18.17736], [-1.480386, 10.820278, -0.04274], [0.008733, 4.869602, 10.492243], [0.037548, 4.923032, 13.591342], [0.034747, 4.939457, 16.64369], [0.002961, 4.872245, 19.748106], [2.913323, 7.194475, 13.59538], [2.918167, 7.19427, 16.64369], [2.890241, 7.078872, 19.723288]]}}, "run_times": ["r²SCAN relaxation of a strained layer in the DFT code, 2 runs (20 atoms): 64 to 96 s each on 16 vCPUs (AMD EPYC, Intel Xeon).", "r²SCAN bands and permittivity of a strained layer in the DFT code, 2 runs (20 atoms): 376 to 416 s each on 16 vCPUs (AMD EPYC).", "r²SCAN, HSE06, dielectric-dependent hybrid and spin–orbit levels of a strained layer in the DFT code, 2 runs (20 atoms): 109 to 196 s each on 16 vCPUs (AMD EPYC, Intel Xeon).", "r²SCAN relaxation of the superlattice (140 atoms): 313 s on 16 vCPUs (Intel Xeon)."]}